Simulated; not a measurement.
{"formula": "CsH", "space_group": "Fm-3m", "property": "relaxed structure and ground state", "method": {"name": "HSEsol", "program": "dft", "in_general": "The crystal is relaxed with density functional theory in a plane-wave PAW code, using HSEsol, a hybrid of PBEsol with a quarter of exact exchange at short range, with spin. DFT starts from a learned potential's guess (PET-MAD or PET-OMat) where that lies near the starting structure, and from the starting structure too where the guess goes far. A few collinear magnetic orders are tried wherever a moment survives, and the relaxation keeps the starting symmetry unless such an order lowers it. All this is at 0 K, for perfectly ordered crystals, without zero-point energy, spin–orbit coupling, a Hubbard U or long-range dispersion forces. Here r²SCAN relaxes each crystal first and searches its magnetic orders. HSEsol then relaxes it again on a coarser k-mesh, and its energy is corrected to the usual mesh by the change that r²SCAN shows between the two. In HSE06, where we tested it, that leaves an error of about 2 meV per atom in an insulator, and up to 20 in a metal. Where both functionals give a crystal no moments and a gap of over 0.15 eV, and r²SCAN shows that the coarser mesh displaces its structure, that is corrected in the same way.", "caveats": ["HSEsol keeps HSE06's screening length, which HSE06's authors chose partly by its agreement with 13 solids' measured band gaps, and this crystal may have been among them."]}, "values": {"volume_Å3_per_atom": 30.81, "density_g_per_cm3": 3.61, "formation_energy_eV_per_atom": -0.222, "band_gap_eV": 3.04, "least_direct_gap_eV": 3.04, "magnetic_order": "none"}, "structure": {"cell": {"a": 6.27}, "sites": [["Cs", "4a", 0, 0, 0], ["H", "4b", 0.5, 0.5, 0.5]], "relaxed_in": "HSEsol", "starting_structure": "a measured one from the Crystallography Open Database", "before_relaxation": {"space_group": "Fm-3m", "cell": {"a": 6.376}, "sites": [["Cs", "4a", 0, 0, 0], ["H", "4b", 0.5, 0.5, 0.5]]}}, "measured": ["Measured at an unlisted temperature: a = 6.376 Å (Wyckoff, Crystal Structures, volume 1, 1963; COD 9008622). The relaxed volume is 4.9% smaller."], "notes_on_the_results": {"notes": ["Relaxed CsH: space group Fm-3m, 2 atoms in the primitive cell, 30.81 Å³ per atom, 3.61 g/cm³", "Neighbours: Cs has 6 H at 3.13 Å [CsH₆ octahedron]. H has 6 Cs at 3.13 Å.", "Formation energy: −0.222 eV per atom, from bcc Cs (space group Im-3m) and H₂ molecules.", "Magnetism: no moments.", "r²SCAN had relaxed the crystal to 32.40 Å³ per atom.", "Band gap (HSEsol): 3.04 eV, direct, at L. On this structure r²SCAN's gap is 2.62 eV, and direct."]}, "run_times": {"this_calculation": ["r²SCAN single point, 4 runs (2 atoms): from 2 s (9×9×9 k-mesh) to 3 s (8×8×8 k-mesh) on 4 vCPUs (Intel Xeon), summing to 10 s.", "r²SCAN relaxation (2 atoms, 5×5×5 k-mesh, 2 steps): 2 s on 4 vCPUs (Intel Xeon).", "HSEsol relaxation (2 atoms, 4×4×4 k-mesh, 4 steps): 20 s on 16 vCPUs (Intel Xeon).", "r²SCAN single point with band energies, 2 runs (2 atoms, 5×5×5 k-mesh): 2 s (bands at 3 k-points) and 4 s (bands at 46 k-points) on 4 vCPUs (Intel Xeon).", "HSEsol single point with band energies (2 atoms, 5×5×5 k-mesh, bands at 1 k-point): 11 s on 16 vCPUs (Intel Xeon).", "Together these used 9.5 vCPU-minutes."]}}